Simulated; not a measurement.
{"what": "the C 1s, Zr 3d, W 4f and O 1s XPS lines at a defect", "defect": "C in place of O", "place": "in the electrode's outer plane at interface 1", "stack": "orthorhombic Hf₀.₅Zr₀.₅O₂ between W(001) electrodes with 6.0 more O per nm²", "series": ["XPS lines: Impurities in place of O at interface 1, in a stack of orthorhombic Hf₀.₅Zr₀.₅O₂ between W(001) electrodes with 6.0 more O per nm², by the element", "XPS lines: C in place of O at the interface, for orthorhombic Hf₀.₅Zr₀.₅O₂ between electrodes, by the electrode"], "model": "The clean cell has 274 atoms and an area of 133 Å², with sides of 11.4 and 11.7 Å. It repeats the electrode and the oxide with no vacuum, so it's a shorted capacitor with two interfaces, whose outer planes of metal are 18.6 Å apart. The electrode is 6 atomic planes of bcc W(001). It's strained by +3.0% and −1.2% in the plane, to fit the oxide, which has r²SCAN's lattice. The oxide has 8 O atoms beyond its formula for each interface. Its interior is polarised across the layers, from interface 2 towards interface 1, and its planes of Hf and Zr alternate. From interface 1 to 2, its planes of 10 cations have 18, 20, 20, 20, 20, 20 and 18 O atoms before, between and after them. The learned potential PET-MAD annealed its faces from 2200 K, with springs that kept the electrode whole and the layers from mixing. r²SCAN took the lowest of 3 such stacks, tried 14 local disturbances on it (none of the last round lowered it by over 0.06 eV), and relaxed its atoms and period. It is one model, and a real interface has many structures. ", "method": "XPS binding energies by ΔSCF in VASP 6.6.1, with plane waves to 420 eV and PAW potentials, in the meta-GGA r²SCAN, the meta-GGA LAK and the GGA PBEsol, each self-consistent. A binding energy is the total energy with one core electron taken from one atom, less the ground state's, with the atoms held. The valence electrons relax about the hole. The hole is spherical and has no spin, and the other core electrons are frozen, so there are no multiplets, spin–orbit splittings, satellites or widths. The structures were relaxed beforehand in our DFT code's r²SCAN. The runs have the one k-point (¼, ¼, 0), 0.2 eV of Gaussian smearing and no spin. The electron goes to the Fermi level, so the cell stays neutral. The hole's periodic images are removed by this study's own model of a Gaussian charge between grounded plates, with the oxide's calculated optical permittivity. The metal's electrons screen the hole, partly on its own atom, whose gain is counted in the bands within about 1 eV of the Fermi level. Holes are made only in the metal and within about 5.5 Å of it, since in so small a cell a further one and its images can pull the oxide's conduction band down to the Fermi level. The defect has the lowest form that a search found near its site, from starts that were built by rule or proposed by learned potentials. It's named as it was built, and its bonds show what it became. Only a few of the added and near atoms have a hole. Most near ones were picked for a bond to an added atom or for the largest change of their potential in our DFT code, so they aren't typical. The Fermi level sets its charge. Its own images are removed by that model too, with the static permittivity and a charge that is fitted to the far atoms' levels. The PAW files are C, Hf_sv_GW, O, W_sv_GW and Zr_sv. Where mixing didn't settle, a run went on by direct minimisation, and any error from FEXCP is that first try's.", "known_errors": "Against measurements, this study's HSE06 values (r²SCAN's at metals) were off on average by 0.32 eV (28.4%) in 55 shifts of atoms at interfaces or defects (with the right sign in 50 of the 51 of 0.3 eV or more), 0.33 eV (12.1%) in 16 shifts between layers (with the right sign in 16 of the 16 of 0.3 eV or more) and 0.42 eV (42% of a typical shift of 1 eV) in 38 lines counted from another element's or from a metal's Fermi level. Our marks are 25% with nine right signs in ten for each of the first two groups, and 0.5 eV for the third. By those, the first misses. Without GeO₂'s values, whose miss led us to change Ge's PAW file, the first group was 0.29 eV (26.6%) off, and the first misses. 49 more measured values have no calculated one. A measured peak's assignment to a bonding is itself often inferred, and some were measured on another shell, as Ga's and Ge's 3d. Of the shifts in the first two groups, W's 3 were 0.08 eV (22%) off, too small; O's 12 were 0.50 eV (32.1%) off. As a test of the frozen core, HSE06's shifts between gas molecules were set against all-electron ΔSCF in PySCF: C 1s was, on average over 6 shifts, 0.09 eV (2%) off, mostly too large; Zr 3d was, in one shift, 0.09 eV (4%) too large; W 4f was, in one shift, 0.20 eV (5%) too large; O 1s was, on average over 15 shifts, 0.02 eV (1%) off. The oxide's binding energies include this model's interface dipole, and are probably too high: against 18 measurements, such stacks' barriers for electrons in our DFT code's HSE06 were 0.8 eV off on average (25%) with oxidised interfaces and 1.3 eV (42%) with stoichiometric ones, mostly too low. In r²SCAN, in two stacks on Ru, a 4 × 4 mesh of k-points lowered the metal's line by 0.12 to 0.13 eV, which can be most of a metal atom's shift, and six of the oxide's by up to 0.06 eV (6% of a shift of 1 eV). In four stacks, twice the area moved eight of the oxide's lines by −0.07 to +0.12 eV. It raised most those whose hole draws part of an electron into the oxide, as happens where the barrier is low. ", "notes": ["With the defect, C275 lies 2.3 Å from the site of O83, on which it was put.", "No value is given where the hole and its periodic images pull an empty level of the oxide down to the Fermi level, and so draw electrons from the metal, which sudden photoemission need not do. That is so in r²SCAN, LAK and PBEsol for Zr212 in the clean stack.", "A hole within 3.5 Å of the metal can take much of an electron from it. Its value is then that of this well-screened state, which lies up to about 1 eV under the poorly screened one, may hold only part of the line's intensity, and doesn't count in a mean line. That is so in r²SCAN, LAK and PBEsol for Zr94 in the clean stack, Zr96 in the clean stack and Zr94 with the defect."], "conventions": "A shift is positive where the binding energy is higher, and counts from a layer's mean line in the clean stack: Zr 3d and O 1s from that of the orthorhombic Hf₀.₅Zr₀.₅O₂ and W 4f from that of the electrode. A mean line is that of the layer's regular inner atoms, with their mean initial state and the mean screening of up to three of them. In the oxide they are those 3 to 5.5 Å from the metal, which screens them more than it would a thick film, and so unevenly that this zero is uncertain by a few tenths of an eV. A shift's initial-state part is that of the core's Kohn–Sham level in the ground state, and its final-state part is the rest, which comes from how the hole is screened. Each binding energy is calculated as a difference from the same line in a gas, and put on an absolute scale by the measured C 1s at 290.91 eV in CH₄ (as given in Huang, J. Chem. Theory Comput., 20, 7990, 2024), W 4f₇/₂ at 37.92 eV in W(CO)₆ (as given in Chen, Lawrence Berkeley Laboratory preprint LBL-11443, 1980) and O 1s at 539.9 eV in H₂O (as given in Huang, J. Chem. Theory Comput., 20, 7990, 2024). A shift uses no measured value. Bader charges are our DFT code's, in r²SCAN, without the hole. Atoms keep their numbers in the clean stack. A depth counts from the plane that divides two layers, which an interface's own atoms can lie on either side of. Added atoms follow the last. A change is an atom's binding energy with the defect, less its own in the clean stack. Places in Å count from the defect's centre, with z across the layers.", "mean_lines_of_the_clean_stack": [{"line": "W 4f", "layer": "electrode", "inner_atoms": 26, "of_which_a_hole_counts_in_the_mean": 1, "shift_eV": "the zero", "W 4f₇/₂ binding energy from the Fermi level, eV": {"r²SCAN": 30.98, "LAK": 31.03, "PBEsol": 31.05}, "standard_deviation_of_their_initial_state_shifts_in_PBEsol_eV": 0.02}, {"line": "Zr 3d", "layer": "orthorhombic Hf₀.₅Zr₀.₅O₂", "inner_atoms": 5, "of_which_a_hole_counts_in_the_mean": 0, "shift_eV": "the zero", "standard_deviation_of_their_initial_state_shifts_in_PBEsol_eV": 0.2}, {"line": "O 1s", "layer": "orthorhombic Hf₀.₅Zr₀.₅O₂", "inner_atoms": 40, "of_which_a_hole_counts_in_the_mean": 3, "shift_eV": "the zero", "O 1s binding energy from the Fermi level, eV": {"r²SCAN": 530.7, "LAK": 530.65, "PBEsol": 530.83}, "standard_deviation_of_their_initial_state_shifts_in_PBEsol_eV": 0.27, "part of the line that is screening by the other layers, in the continuum model, eV": -0.27}], "the_same_atoms_in_the_clean_stack": [{"atom": "Zr94", "place": "3.1 Å into the orthorhombic Hf₀.₅Zr₀.₅O₂ from the electrode's outer plane at interface 1", "bonds_angstrom": {"O83": 2.043, "O84": 2.091, "O262": 2.093, "O114": 2.093, "O104": 2.134, "O113": 2.232, "O100": 2.326}, "bader_charge": 2.65, "Zr 3d binding energy from the Fermi level, less that of gaseous ZrF₄ from the vacuum, eV": {"r²SCAN": -9.32, "LAK": -9.19, "PBEsol": -9.31}, "its_gain_of_electrons_with_the_hole_in_r²SCAN": 0.63}, {"atom": "W67", "place": "0.3 Å outside the electrode's outer plane at interface 1", "bonds_angstrom": {"O83": 2.126, "O265": 2.158, "O85": 2.16, "W55": 2.708, "W56": 2.835, "W62": 2.928, "W71": 3.028, "W77": 3.045, "W53": 3.078, "W41": 3.371}, "bader_charge": 1.04, "W 4f shift, eV": {"r²SCAN": 0.58, "LAK": 0.57, "PBEsol": 0.58}, "parts_of_PBEsol's_shift_eV": {"initial_state": 0.82, "final_state": -0.24}, "W 4f₇/₂ binding energy from the Fermi level, eV": {"r²SCAN": 31.56, "LAK": 31.61, "PBEsol": 31.63}}, {"atom": "O85", "place": "1.7 Å into the orthorhombic Hf₀.₅Zr₀.₅O₂ from the electrode's outer plane at interface 1", "bonds_angstrom": {"Zr96": 1.985, "W67": 2.16, "Zr95": 2.315, "W74": 2.64}, "bader_charge": -1.28, "O 1s shift, eV": {"r²SCAN": -0.73, "LAK": -0.78, "PBEsol": -0.63}, "parts_of_PBEsol's_shift_eV": {"initial_state": -0.04, "final_state": -0.59}, "O 1s binding energy from the Fermi level, eV": {"r²SCAN": 529.97, "LAK": 529.87, "PBEsol": 530.2}, "its_gain_of_electrons_with_the_hole_in_r²SCAN": -0.02}], "with_the_defect": [{"place": "in the electrode's outer plane at interface 1", "new_bonds_angstrom": {"W55–C275": 2.17, "W56–C275": 2.16, "W67–C275": 1.92, "W71–C275": 1.93, "Zr95–O114": 2.55}, "broken_bonds_angstrom": {"W67–W71": 3.84, "W74–O85": 3.32}, "atoms_with_a_hole": [{"atom": "C275", "which": "added", "place": "in the electrode's outer plane at interface 1", "bonds_angstrom": {"W67": 1.923, "W71": 1.932, "W56": 2.157, "W55": 2.173}, "bader_charge": -1.45, "C 1s binding energy from the Fermi level, eV": {"r²SCAN": 282.76, "LAK": 282.73, "PBEsol": 283.08}}, {"atom": "Zr94", "which": "3.4 Å from the defect's centre", "place": "3.1 Å into the orthorhombic Hf₀.₅Zr₀.₅O₂ from the electrode's outer plane at interface 1", "bonds_angstrom": {"O104": 2.043, "O262": 2.053, "O114": 2.056, "O84": 2.077, "O113": 2.116, "O100": 2.254}, "bader_charge": 2.6, "Zr 3d binding energy from the Fermi level, less that of gaseous ZrF₄ from the vacuum, eV": {"r²SCAN": -9.25, "LAK": -9.18, "PBEsol": -9.21}, "its_gain_of_electrons_with_the_hole_in_r²SCAN": 0.85, "change_eV": {"r²SCAN": 0.07, "LAK": 0.01, "PBEsol": 0.1}, "parts_of_PBEsol's_change_eV": {"initial_state": 0.41, "final_state": -0.31}}, {"atom": "W67", "which": "bonded to the added C", "place": "0.3 Å outside the electrode's outer plane at interface 1", "bonds_angstrom": {"C275": 1.923, "O85": 2.003, "O265": 2.151, "W62": 2.713, "W53": 2.817, "W77": 3.023, "W74": 3.168, "W41": 3.399}, "bader_charge": 1.16, "W 4f shift, eV": {"r²SCAN": 0.59, "LAK": 0.62, "PBEsol": 0.52}, "parts_of_PBEsol's_shift_eV": {"initial_state": 0.64, "final_state": -0.12}, "W 4f₇/₂ binding energy from the Fermi level, eV": {"r²SCAN": 31.57, "LAK": 31.65, "PBEsol": 31.57}, "change_eV": {"r²SCAN": 0.01, "LAK": 0.05, "PBEsol": -0.06}, "parts_of_PBEsol's_change_eV": {"initial_state": -0.18, "final_state": 0.12}}, {"atom": "O85", "which": "3.4 Å from the defect's centre", "place": "2.1 Å into the orthorhombic Hf₀.₅Zr₀.₅O₂ from the electrode's outer plane at interface 1", "bonds_angstrom": {"W67": 2.003, "Zr96": 2.093, "Zr95": 2.118}, "bond_angles_degrees": [117, 117, 124], "bader_charge": -1.32, "O 1s shift, eV": {"r²SCAN": 0.04, "LAK": 0.05, "PBEsol": 0.04}, "parts_of_PBEsol's_shift_eV": {"initial_state": 0.57, "final_state": -0.53}, "O 1s binding energy from the Fermi level, eV": {"r²SCAN": 530.75, "LAK": 530.7, "PBEsol": 530.87}, "its_gain_of_electrons_with_the_hole_in_r²SCAN": -0.02, "change_eV": {"r²SCAN": 0.77, "LAK": 0.82, "PBEsol": 0.67}, "parts_of_PBEsol's_change_eV": {"initial_state": 0.61, "final_state": 0.06}}], "near_atoms_angstrom": {"C275": [0.0, 0.0, 0.0], "W67": [1.13, 1.53, 0.28], "W71": [-0.95, -1.68, 0.03], "W56": [-1.33, 0.87, -1.46], "W55": [1.3, -0.85, -1.51], "O265": [-0.53, 2.21, 1.47], "O262": [-1.89, -1.49, 1.75], "O84": [0.45, -2.59, 1.62], "O85": [1.89, 1.83, 2.11], "Zr94": [-0.36, -1.39, 3.12], "W41": [0.88, 1.36, -3.1], "W68": [-1.55, 3.14, 0.04], "W45": [-0.96, -1.35, -3.13], "W77": [3.54, -0.27, -0.05], "W70": [1.51, -3.22, -0.08], "W72": [-3.65, 0.37, -0.06], "O261": [3.1, -1.35, 1.68]}, "PBEsol's initial-state changes of the near atoms' lines, with no hole, eV": {"W67 4f": -0.18, "W71 4f": 0.06, "W56 4f": 0.3, "W55 4f": 0.32, "O265 1s": 0.01, "O262 1s": 0.03, "O84 1s": 0.38, "O85 1s": 0.61, "Zr94 3d": 0.41, "W41 4f": 0.07, "W68 4f": -0.04, "W45 4f": 0.07, "W77 4f": 0.13, "W70 4f": 0.03, "W72 4f": -0.09, "O261 1s": 0.14}}], "agreement_of_the_functionals_on_the_changes": {"margin": 0.1, "all methods": {"on_each_atom's_sign": {"agree": 1, "disagree": 0, "too_close_to_tell": 2}, "on_each_pair's_order": {"agree": 2, "disagree": 0, "too_close_to_tell": 1}}, "LAK against r²SCAN": {"on_each_atom's_sign": {"agree": 1, "disagree": 0, "too_close_to_tell": 2}, "on_each_pair's_order": {"agree": 2, "disagree": 0, "too_close_to_tell": 1}, "mean_difference": 0.01, "mean_absolute_difference_as_percent_of_the_mean_size": 17.6, "mean_absolute_difference_in_changes_between_atoms_as_percent_of_their_mean_size": 14.5}, "PBEsol against r²SCAN": {"on_each_atom's_sign": {"agree": 1, "disagree": 0, "too_close_to_tell": 2}, "on_each_pair's_order": {"agree": 2, "disagree": 0, "too_close_to_tell": 1}, "mean_difference": -0.0467, "mean_absolute_difference_as_percent_of_the_mean_size": 23.5, "mean_absolute_difference_in_changes_between_atoms_as_percent_of_their_mean_size": 17.1}}, "median minutes for one hole on 32 CPUs, with each functional starting from the last one's orbitals": {"PBEsol": 13.8, "r²SCAN": 15.3, "LAK": 16.6}, "run_times": ["single points of the ground state in VASP, in PBEsol, then r²SCAN, then LAK, 2 runs (274 atoms): 1,721 to 2,642 s each on 32 vCPUs (AMD EPYC, Intel Xeon).", "single points with a core hole in VASP, in PBEsol, then r²SCAN, then LAK, 13 runs (274 atoms): 1,632 to 7,012 s each on 32 vCPUs (AMD EPYC, Intel Xeon)."]}